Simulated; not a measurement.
{"formula": "Cs2PdI6", "space_group": "Fm-3m", "property": "Seebeck coefficient against doping and temperature", "of": {"carriers": "holes"}, "method": {"name": "Boltzmann equation at a constant relaxation time, on HSE06's bands with spin–orbit coupling", "program": "The DFT code and BoltzTraP2 26.3.1", "known_error": "In our tests on five undoped semimetals at 300 K, it had the wrong sign in two, and missed the measured coefficients by 8 to 79 μV/K, while it gave another, Fe₂VAl, a false gap of about 1 eV. In later tests with the DFT code on ScAs and WSi₂, whose bands overlap by over 1 eV, it had the right signs, and missed their small coefficients by up to 7 μV/K. In our tests on 16 doped crystals with gaps under 1 eV in r²SCAN, it missed 66 measured coefficients by 20 μV/K in the median, and nine in ten by under 70. Our tests had bands that were fitted to HSE06's levels at fewer k-points."}, "notes": ["The undoped values hang on the gap, and the coefficient above all on the assumption that electrons and holes have the same relaxation time. At 300 K they hold only for a perfect crystal, since a real one's defects can outnumber so few carriers.", "Each mass is that of one parabolic band with as many holes and the same conductivity or Seebeck coefficient. Those are of the holes alone, and count the undoped crystal's own among them.", "While one sign of carrier conducts, the coefficient depends on how the relaxation time changes with energy, and not on its length. The second set of values has scattering in proportion to the density of states, which in doped crystals missed measurements by more, nearly always falling short, and sometimes had the wrong sign.", "Doping only moves the Fermi level in the static crystal's bands, which is crude at 10²¹ per cm³. Phonon drag and polarons are left out, and whether the crystal can be so doped or so heated isn't calculated."], "caution": "Some of these results are doubtful; see the notes after them.", "values": {"net_doping_per_cm3": [1e+18, 1e+19, 1e+20, 1e+21], "seebeck_coefficient_microvolt_per_K": {"300 K": [599, 403, 218, 90], "600 K": [-159, 351, 321, 150], "900 K": [-154, -83, 296, 184]}, "seebeck_coefficient_with_scattering_by_density_of_states_microvolt_per_K": {"300 K": [528, 338, 152, 39], "600 K": [-372, -78, 232, 90], "900 K": [-264, -266, 0, 127]}, "conductivity_over_relaxation_time_1e18_per_ohm_m_s": {"300 K": [0.02, 0.2, 2.0, 20], "600 K": [0.18, 0.24, 1.9, 19], "900 K": [1.3, 1.2, 2.0, 17]}, "undoped_seebeck_coefficient_microvolt_per_K": {"300 K": -450, "600 K": -233, "900 K": -161}, "undoped_seebeck_coefficient_with_scattering_by_density_of_states_microvolt_per_K": {"300 K": -683, "600 K": -373, "900 K": -264}, "undoped_conductivity_over_relaxation_time_1e18_per_ohm_m_s": {"300 K": 0.0015, "600 K": 0.21, "900 K": 1.4}, "undoped_carriers_of_each_sign_per_cm3": {"300 K": 1.5e+16, "600 K": 2.2e+18, "900 K": 1.6e+19}, "fermi_level_below_the_valence_band_top_eV": {"300 K": [-0.11, -0.05, 0.02, 0.14], "600 K": [-0.23, -0.17, -0.04, 0.12], "900 K": [-0.27, -0.25, -0.13, 0.08]}, "conductivity_mass_in_electron_masses": {"300 K": [1.4, 1.4, 1.4, 1.4], "600 K": [1.4, 1.4, 1.4, 1.5], "900 K": [1.6, 1.6, 1.6, 1.7]}, "seebeck_mass_in_electron_masses": {"300 K": [2.3, 2.3, 2.4, 3.2], "600 K": [2.8, 2.8, 2.8, 3.1], "900 K": [2.8, 2.8, 2.8, 2.8]}, "highest_power_factor_over_relaxation_time_1e10_W_per_m_K2_s": {"300 K": 16, "600 K": 42, "900 K": 58}, "doping_at_that_power_factor_per_cm3": {"300 K": 1e+21, "600 K": 1e+21, "900 K": 1e+21}, "seebeck_coefficient_at_that_power_factor_microvolt_per_K": {"300 K": 90, "600 K": 150, "900 K": 184}, "with_a_coefficient_of_at_least_100_microvolt_per_K": {"highest_power_factor_over_relaxation_time_1e10_W_per_m_K2_s": {"300 K": 16}, "doping_at_that_power_factor_per_cm3": {"300 K": 8e+20}, "seebeck_coefficient_at_that_power_factor_microvolt_per_K": {"300 K": 101}}, "gap_of_these_bands_eV": 0.4}, "structure": {"cell": {"a": 11.288}, "sites": [["Cs", "8c", 0.25, 0.25, 0.25], ["Pd", "4a", 0, 0, 0], ["I", "24e", 0.2398, 0, 0]], "relaxed_in": "r²SCAN+rVV10", "starting_structure": "a measured one from the Crystallography Open Database"}, "ground_state": {"method": "r²SCAN+rVV10", "program": "dft", "energy_above_hull_meV_per_atom": 0, "magnetic_order": "none"}, "notes_on_the_results": {"notes": ["HSE06's levels were calculated at every k-point. A rough fit to them, from r²SCAN's bands, served only to choose the first of those k-points.", "The bands have a gap of 0.40 eV, against a gap of 0.04 eV in r²SCAN with spin–orbit coupling.", "Within 0.3 eV of their top, the valence bands have maxima at Γ (one valley, shared by 2 bands) and at Γ (one valley, shared by 2 bands, 0.06 eV lower).", "The sums count the calculated bands' states within 1.2 eV of the band edges, with BoltzTraP2's limit on the Fermi function's argument (fd._FD_XMAX) set to 60. For the second set, our script finds the mean squared velocity at each energy in bins of 0.005 meV, on up to eight randomly shifted k-meshes.", "BoltzTraP2 interpolated the bands from 65 k-points that symmetry leaves distinct, and misses further points near the edges by about 1 meV. As a check, the sums were repeated with those further points in the interpolation, with other random shifts. That changes the given tables of Seebeck coefficients and conductivities by 3% or less, with a coefficient's size taken as at least 86 μV/K and at most 500.", "If the real crystal has a gap, even HSE06 may leave it too narrow or closed, since the structure was relaxed without one, which can move the bonds that set it.", "The undoped crystal's own electrons and holes change the coefficient by 10 μV/K or more up to 10¹⁹ per cm³ at 600 K and up to 10²⁰ at 900 K, and the second set's often at heavier doping and lower temperature too. Those values, of which some even have their sign reversed, hang on the gap, and on giving electrons and holes the same relaxation time.", "The highest power factor is sought among the dopings of 10¹⁷ to 10²¹ per cm³ that give the coefficient the carriers' own sign, and leave the Fermi level within 0.5 eV of the gap. At 300, 600 and 900 K it is still rising at one of those limits. At 300 K its coefficient is under 100 μV/K in size, so the carriers' own conduction of heat would leave a poor thermoelectric.", "The remaining notes are on the crystal's structure and ground state.", "Learned potentials relaxed some other structures of this formula and put them higher, and DFT didn't calculate them, so one may still be lower.", "The ground state's bands, in r²SCAN+rVV10, touch or overlap only slightly, and that functional can close a real gap.", "Spin–orbit coupling takes the ground state's density of states at the Fermi level from 0.10 to 0.07 per eV per atom."]}, "run_times": {"this_property": ["r²SCAN single point, 2 runs (9 atoms): 6 s (3×3×3 k-mesh) and 7 s (5×5×5 k-mesh) on 4 vCPUs (Intel Xeon).", "r²SCAN single point with band energies, 3 runs (9 atoms, 4×4×4 k-mesh): from 16 s (bands at 11 k-points) to 20 s (bands at 33 k-points) on 4 vCPUs (Intel Xeon), summing to 53 s.", "r²SCAN single point with band energies (9 atoms, 4×4×4 k-mesh, bands at 97 k-points): 11 s on 16 vCPUs (AMD EPYC).", "r²SCAN+SOC single point with band energies, 3 runs (9 atoms, 4×4×4 k-mesh): from 10 s (bands at 10 k-points) to 27 s (bands at 61 k-points) on 16 vCPUs (AMD EPYC), summing to 56 s.", "r²SCAN+SOC single point with band energies (9 atoms, 4×4×4 k-mesh, bands at 3 k-points): 33 s on 4 vCPUs (Intel Xeon).", "Gaussian-process model of a hybrid's correction to the bands, 5 runs: 1 to 2 s each on 4 vCPUs (AMD EPYC), summing to 9 s.", "HSE06+SOC single point with band energies, 5 runs (9 atoms, 16 k-points, light settings): from 53 s (bands at 9 k-points) to 1.9 min (bands at 12 k-points) on 32 vCPUs, summing to 6.6 min.", "HSE06+SOC single point with band energies, 4 runs (9 atoms, 16 k-points, light settings): from 58 s (bands at 5 k-points) to 11 min (bands at 49 k-points) on 32 vCPUs (Intel Xeon), summing to 22 min.", "BoltzTraP2, band interpolation and Boltzmann transport, 2 runs (9 atoms, 8 bands): 9 s (101 irreducible k-points) and 10 s (65 irreducible k-points) on 4 vCPUs (AMD EPYC).", "BoltzTraP2, band interpolation and search for valleys (9 atoms, 8 bands, 65 irreducible k-points): 4 s on 4 vCPUs (AMD EPYC).", "Together these used 16 vCPU-hours."]}}